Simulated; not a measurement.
{"property": "capture of carriers at a defect's level", "host": "α-quartz SiO₂", "formula": "SiO2", "space_group": "P3_221", "defect": "P on a site of O", "symbol": "P_O", "level": "(+2/+1)", "method": "Every value is calculated by DFT, and not measured, in our plane-wave PAW DFT code. Each is under its method's name: the screened hybrid HSE06; DD-r²SCAN, which is r²SCAN with a share of 1/ε∞ = 0.417 of unscreened exact exchange; the middle-range hybrid HISS; or plain r²SCAN, whose gap is too narrow. The cell has 144 sites, on r²SCAN's lattice, with one mean-value k-point and smooth cutoffs centred on 510 eV (HSE06 and HISS) and 540 eV (DD-r²SCAN and r²SCAN). Each charge's start came from a search of many sites, shapes and spins in r²SCAN and HSE06. HSE06 relaxed those starts. To find two states that a downhill path joins, one charge's structure is then given the other charge and relaxed. Each method relaxed both states at those spins, and followed each along the line through the minima, with closed shells kept unpolarised. Lower electronic states were searched for at both minima's structures, and not at the other points. The points take a looser SCF tolerance than the default, which moved a test's energy by under 0.2 meV. Where the carrier leaves its orbital on the defect, the difference of the two curves is extended as a straight line. Levels have Kumagai and Oba's correction (Phys. Rev. B 89, 195205), and count from that method's own band edges. The ions beyond the cell are added, as a second vibration that a point charge displaces, to the relaxation energies, Huang–Rhys factors, light, barriers and cross-sections. Cross-sections follow Alkauskas, Yan and Van de Walle (Phys. Rev. B 90, 075202), on each method's anharmonic curves. All take HSE06's electron–phonon coupling with the bands within 26 meV of the edge, uncorrected for the cell's charge, and a point charge's Sommerfeld factor at HSE06's harmonic mean mass. That analysis is by our own code. There is no spin–orbit coupling, dispersion term, vibrational entropy or narrowing of the gap by vibrations.", "lab_check": {"result": "This kind missed most of the marks that were set before it was compared with measurements. Only its levels passed. The figures are HSE06's, mostly for Si, Ge and GaN, and no gate oxide or silicon nitride was checked.", "levels": "Passed in HSE06 and DD-r²SCAN, and missed in the other two. 55 of 57 were found, and missed by 0.13 eV on average (10% of the gap), and by up to 0.67. DD-r²SCAN's missed by 0.13, HISS's by 0.18 and r²SCAN's by 0.28. Differences within a host missed by 0.14 eV, which is 90% of their mean size, though those over 0.2 eV had the right sign in 93% of pairs. The only three in oxides (Ga₂O₃ and ZnO) were all about 0.4 eV too shallow (34 to 71% of their depth). HSE06's gaps of GaN and AlN are 8% too narrow, and the other hybrids' 5 to 16% too wide. Oxides' gaps may be further off.", "relaxation_energies": "Missed. 20 were too large by 0.17 eV on average (53% of the measured mean), as an offset and not a factor, and the other hybrids' were larger still. In GaN about 0.07 eV of that comes from how the measured ones are defined. Changes within a host were good to 28%, and those over 0.1 eV had the right sign in 96% of pairs. Ten phonon energies were 37% too low, largely as they leave out the ions beyond the cell.", "light": "Missed. All 16 energies were too low, by 0.45 eV on average (17%; DD-r²SCAN's missed by 12% and HISS's by 11%) and by up to 1.3 in ZnO, though changes over 0.2 eV within a host all had the right sign. Ten widths in GaN were within 11% on average, but their order was unreliable.", "cross_sections": "Missed badly. 30 of 44 got a value. The 16 that release under three times their relaxation energy were off by a median factor of 10, and by up to 10⁵. The other 14 were off by a median factor of about 6,000, and by up to 10¹⁰ or more, nearly all too low, as were all 7 at attractive centres.", "barriers": "Missed. The cross-sections' own had a value for only 11, which missed by 0.02 eV on average, or as much as their size. Of the 16 classical barriers on the curves, 8 were under 0.1 eV, and the rest were 0.12 to 2.3 eV. So a high barrier or a small cross-section here doesn't show that the real capture is slow."}, "known_error": "A random sample, of 69 levels of 25 defects, was repeated in HSE06 in a cell about twice as large, at one k-point. In gaps over 2 eV the levels moved by 0.3% of the gap on average, the relaxation energies by 1.5% of their mean and the barriers by 5% of theirs. In narrower gaps those were 1.3%, 7% and 27%, the last mostly in a few cases. Cross-sections typically moved under twofold, but at worst by over 10⁵ (in Ge). By the later, fuller set of those repeats, about one in nine distances between the minima, and one in seven Huang–Rhys factors, moved by 10% or more. Searching 26 crossings in all coordinates changed their barriers by about 20% of their mean, and lowered 5 by over 0.1 eV. In a small cell, VASP's HSE06 repeated 172 sums of the two relaxation energies to 0.3% of their mean in the wider gaps, and to 0.5% in the narrower. In one more it ended in another electronic state, and was 55% higher. A barrier that rests on an extended curve is rough. Searching 47 defects again, with three times the random moves, found a state that was over 0.1 eV lower at 5 of their 154 stable charges (3%), all in oxides.", "definitions": "Q is the mass-weighted distance along the straight line from the higher charge's minimum (x = 0) to the lower's (x = 1). A charge's relaxation energy is its energy at the other's structure above its own minimum. Its phonon energy is from the cell's curvature along Q about that minimum, and its Huang–Rhys factor counts the phonons in its relaxation. A barrier on the curves is the least classical energy at which the two states meet, with the carrier at its band's edge. Tunnelling or a crossing off the line can make a real activation energy far lower, and a repulsive centre's field adds to it. Marcus's is (released − λ)²/4λ, for the mean relaxation energy λ, where the two are within twofold. A capture is inverted if it releases more than the final charge's relaxation energy. Light's energies are vertical ones, between the level and that band's edge. They're given where they lie in the gap and both charges keep the carrier on the defect, and don't show that it glows. A width is at half height, for a Gaussian. It takes one vibration along the line for all those in the cell, and so is narrower than they would give wherever soft and stiff ones both take part. A cross-section is for direct capture by many phonons alone, into one final structure, and is the coefficient over √(3kT/m), with the density-of-states mass. It leaves out capture through excited or hydrogen-like states, other vibrations, Auger capture and light, so a real one can be far larger. The carrier is taken to be in its band, though many oxides trap holes by themselves. A host's atom between the sites, with an empty site beside it, has sometimes just swung aside by about 1 Å, with its bonds whole. A small v is a vacancy.", "notes_with_values_in_HSE06_unless_they_name_another_method": ["Some of these results are doubtful; see the notes after them."], "band_gap_eV": {"HSE06": 7.82, "DD-r²SCAN": 10.58, "HISS": 8.97, "r²SCAN": 6.61}, "level_above_valence_band_eV": {"HSE06": 1.6, "DD-r²SCAN": 3.1, "HISS": 2.24, "r²SCAN": 0.64}, "distance_between_the_minima_u½Å": {"HSE06": 8.09, "DD-r²SCAN": 8.78, "HISS": 8.48, "r²SCAN": 7.96}, "longest_move_of_an_atom_Å": {"HSE06": 0.65, "DD-r²SCAN": 0.66, "HISS": 0.65, "r²SCAN": 0.65}, "part_of_each_relaxation_energy_from_ions_beyond_the_cell_eV": 0.33, "states": [{"charge": 2, "net_spin_μB": 1, "structure_in_HSE06": "One P lies between the sites, with 1 O at 1.72 Å and 2 Si at 2.30 to 2.36 Å. A 2-fold site of O is empty, 1.09 Å from the P.", "relaxation_energy_eV": {"HSE06": 2.3, "DD-r²SCAN": 2.72, "HISS": 2.64, "r²SCAN": 1.79}, "phonon_energy_meV": {"HSE06": 42, "DD-r²SCAN": 43, "HISS": 43, "r²SCAN": 40}, "Huang_Rhys_factor": {"HSE06": 49.0, "DD-r²SCAN": 58.0, "HISS": 56.0, "r²SCAN": 39.0}}, {"charge": 1, "net_spin_μB": 2, "structure_in_HSE06": "One P lies 0.56 Å from a 2-fold site of O, with 2 Si at 2.21 to 2.23 Å.", "relaxation_energy_eV": {"HSE06": 2.85, "DD-r²SCAN": 3.14, "HISS": 3.09, "r²SCAN": 2.79}, "phonon_energy_meV": {"HSE06": 16, "DD-r²SCAN": 16, "HISS": 16, "r²SCAN": 16}, "Huang_Rhys_factor": {"HSE06": 160.0, "DD-r²SCAN": 180.0, "HISS": 170.0, "r²SCAN": 160.0}}], "electron_capture": {"reaction": "P_O(+2) + e⁻ → P_O(+1)", "centre": "attractive", "energy_released_eV": {"HSE06": 6.23, "DD-r²SCAN": 7.48, "HISS": 6.74, "r²SCAN": 5.97}, "barrier_on_the_curves_eV": {"HSE06": "over 2.5", "DD-r²SCAN": "over 2.5", "HISS": "over 2.5", "r²SCAN": "over 2.5"}, "Marcus's_barrier_eV": {"HSE06": 1.29, "DD-r²SCAN": 1.77, "HISS": 1.31, "r²SCAN": 1.48}, "emitted_light_eV": {"HSE06": 3.38, "DD-r²SCAN": 4.35, "HISS": 3.65, "r²SCAN": 3.18}, "its_width_at_0_K_eV": {"HSE06": 0.65, "DD-r²SCAN": 0.66, "HISS": 0.66, "r²SCAN": 0.65}, "absorbed_light_that_frees_the_carrier_eV": {"DD-r²SCAN": 10.21}, "doubts_on_the_cross_section": "An attractive centre often captures much faster through its hydrogen-like states.", "direct_multiphonon_cross_section_at_300_K_cm²": {"HSE06": "under 1e-24", "DD-r²SCAN": "under 1e-24", "HISS": "under 1e-24", "r²SCAN": "under 1e-24"}, "in_HSE06": {"coupling_eV_per_u½Å": 0.011, "coupling_taken_at": "P_O(+1)", "Sommerfeld_factor_at_300_K": 51.0}}, "hole_capture": {"reaction": "P_O(+1) + h⁺ → P_O(+2)", "centre": "repulsive", "energy_released_eV": {"HSE06": 1.6, "DD-r²SCAN": 3.1, "HISS": 2.24, "r²SCAN": 0.64}, "barrier_on_the_curves_eV": {"DD-r²SCAN": 0.07, "HISS": 0.05}, "Marcus's_barrier_eV": {"HSE06": 0.09, "DD-r²SCAN": 0.0, "HISS": 0.03, "r²SCAN": 0.3}, "emitted_light_eV": {"DD-r²SCAN": 0.37}, "absorbed_light_that_frees_the_carrier_eV": {"HSE06": 4.45, "DD-r²SCAN": 6.23, "HISS": 5.33, "r²SCAN": 3.42}, "doubts_on_the_cross_section": "In DD-r²SCAN and HISS the curves cross close to the minimum at which the coupling was taken, where a coupling that is linear in the move vanishes, so the cross-section may be off tenfold or more, mostly by being too small. A point charge overstates the repulsion of so heavy or weakly screened a carrier.", "direct_multiphonon_cross_section_at_300_K_cm²": {"HSE06": "under 1e-24", "DD-r²SCAN": "under 1e-24", "HISS": "under 1e-24", "r²SCAN": "under 1e-24"}, "in_HSE06": {"coupling_eV_per_u½Å": 0.0064, "coupling_taken_at": "P_O(+1)", "Sommerfeld_factor_at_300_K": 4.2e-10}}, "agreement_between_methods": {"the_level_lies": {"in the gap's lower half": "HSE06, DD-r²SCAN, HISS and r²SCAN"}, "the_lower_barrier_on_the_curves_is": {"the hole's": "HSE06, DD-r²SCAN, HISS and r²SCAN"}, "the_electron's_capture_is": {"inverted": "HSE06, DD-r²SCAN, HISS and r²SCAN"}, "the_hole's_capture_is": {"not inverted": "HSE06, HISS and r²SCAN", "inverted": "DD-r²SCAN"}, "range_of_λ_among_the_hybrids_as_percent_of_its_mean": 13}, "atoms_in_HSE06": {"orbital_that_takes_the_carrier": "By Löwdin's projections at x = 0.5 and one k-point, which can make like atoms differ, it has 66% on P1 (mostly p) and 15% on O1 (mostly p), and 0% on the half of the atoms that is furthest from the defect.", "bonds_and_near_distances_that_change_most_Å_from_+2_to_+1": ["O1–P1 1.724 → 2.876", "O1–Si4 1.844 → 1.625", "Si3–O1 1.804 → 1.621", "Si1–P1 2.363 → 2.235", "Si2–P1 2.305 → 2.214", "Si4–O3 1.577 → 1.616"], "columns": "atom | place at x = 0, in Å from the defect's middle | move to x = 1, in Å | moments at x = 0 and 1, in μB | Bader charges likewise", "nearest_atoms": ["P1 | -0.04 -0.54 0.00 | 0.12 0.53 0.01 | 0.72 1.43 | 0.12 -0.65", "O1 | -0.14 -2.25 -0.22 | 0.09 -0.61 -0.19 | 0.05 0.05 | -1.62 -1.66", "Si1 | 1.24 0.88 -1.40 | 0.13 0.24 -0.03 | 0.04 0.10 | 3.21 3.22", "Si2 | -1.85 0.69 0.70 | 0.04 0.13 0.09 | 0.03 0.10 | 3.22 3.22", "O2 | -1.13 1.77 1.60 | -0.31 0.15 0.27 | 0.00 0.03 | -1.66 -1.66", "O3 | 1.33 -2.39 1.93 | -0.16 0.04 -0.12 | 0.02 0.02 | -1.67 -1.67", "Si3 | -1.55 -2.98 -1.06 | 0.06 -0.19 -0.01 | 0.01 0.01 | 3.33 3.35", "Si4 | 1.03 -3.34 0.70 | -0.01 -0.13 -0.05 | 0.01 0.01 | 3.33 3.35"]}, "curves_in_HSE06": {"columns": "x | Q in u½Å | the cell's energy in eV above its own minimum, of P_O(+2) | of P_O(+1). Brackets mark a point that the curve leaves out, as one charge's electrons are changing their state there or before it, and a dash one that wasn't obtained.", "points": ["-0.32 | -2.62 | 2.678 | 6.794", "-0.26 | -2.10 | 1.457 | 5.386", "-0.19 | -1.51 | 0.622 | 4.252", "-0.15 | -1.17 | 0.337 | 3.756", "0.00 | 0.00 | 0.000 | 2.520", "0.17 | 1.35 | 0.222 | 1.570", "0.33 | 2.70 | 0.643 | 0.917", "0.50 | 4.04 | 1.075 | 0.483", "0.67 | 5.39 | 1.443 | 0.209", "0.83 | 6.74 | 1.731 | 0.053", "1.00 | 8.09 | 1.968 | 0.000", "1.27 | 10.30 | 2.384 | 0.157", "1.53 | 12.35 | (2.950) | 0.626", "1.77 | 14.32 | – | 1.423", "2.01 | 16.29 | – | 2.625"]}, "host_crystal": {"primitive_cell_Å": ["4.9192 0.0000 0.0000", "-2.4596 4.2602 0.0000", "0.0000 0.0000 5.4160"], "supercell_matrix": [[-2, 1, 0], [-2, -3, 0], [2, 1, 2]], "nearest_image_Å": 13, "means_over_directions_in_r²SCAN": {"optical_permittivity": 2.4, "static_permittivity": 4.5, "mean_longitudinal_optical_phonon_meV": 124}, "masses_of_one_band_and_valley_in_HSE06": {"electron": {"density_of_states": 0.49, "harmonic_mean": 0.49}, "hole": {"density_of_states": 4.2, "harmonic_mean": 3.0}}}, "notes_on_the_results": {"notes_with_values_in_HSE06_unless_they_name_another_method": ["This P_O(+2) lies 0.34 eV above the lowest that was found at that charge, and so is metastable. The level between the two charges' lowest states is at 1.94 eV from the valence band's edge.", "In P_O(+2), P has left its site.", "In the search for starts P_O(+1) had another spin within 0.1 eV, so its spin is undecided.", "At the other charge's structure P_O(+1) has a lower electronic state than the one whose values are given: by 1.64 eV in HSE06 (net spin 0 μB) and 1.45 eV in r²SCAN (net spin 0 μB).", "In HSE06, DD-r²SCAN, HISS and r²SCAN an atom moves by over 0.6 Å, so one straight vibration describes the change only roughly.", "In r²SCAN the relaxation energy of P_O(+2) is from a calculated point that the curves leave out, where the carrier has partly spread. The extended curve passes above it, at 2.18 eV, since the spreading lowers that point and the extension can overshoot.", "A level that involves a strongly relaxed state can depend on the cell. "]}, "run_times": ["HSE06 relaxation and search for lower electronic states in our DFT code, 4 runs (144 atoms): 17 to 31 s each on one H200.", "HSE06 in our DFT code: both charges' relaxations, the points of both curves, and the searches for lower electronic states (144 atoms): 171 s on one H200.", "HSE06 relaxation of the perfect supercell, and band edges in the primitive cell, in our DFT code (144 atoms): 15 s on one H200.", "HSE06 electron–phonon couplings with the band edges in our DFT code (144 atoms): 130 s on one H200.", "DD-r²SCAN in our DFT code: both charges' relaxations, the points of both curves, and the searches for lower electronic states (144 atoms): 291 s on one H200.", "DD-r²SCAN relaxation of the perfect supercell, and band edges in the primitive cell, in our DFT code (144 atoms): 14 s on one H200.", "HISS in our DFT code: both charges' relaxations, the points of both curves, and the searches for lower electronic states (144 atoms): 273 s on one H200.", "HISS relaxation of the perfect supercell, and band edges in the primitive cell, in our DFT code (144 atoms): 24 s on one H200.", "r²SCAN in our DFT code: both charges' relaxations, the points of both curves, and the searches for lower electronic states (144 atoms): 784 s on 32 vCPUs (Intel Xeon).", "r²SCAN relaxation of the perfect supercell, and band edges in the primitive cell, in our DFT code (144 atoms): 10 s on 32 vCPUs (AMD EPYC)."]}